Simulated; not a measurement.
{"formula": "CsTlSeO3", "space_group": "P-3m1", "property": "refractive index and optical absorption", "method": {"name": "r²SCAN by independent particles, moved to HSE06's gap, without excitons, local fields, phonons or spin–orbit coupling", "program": "dft", "known_error": "In our tests on 54 crystals with direct gaps over 1.2 eV, it missed the refractive index measured below the gap by 3% on average, while Abbe numbers were about a quarter too high, and absorption near the edge was often only half the measured."}, "notes": ["If p, d or f levels of Tl form a band edge, spin–orbit coupling mixes them, which can shrink the spread between polarisations.", "The onsets share the error of HSE06's gap. In our tests on 56 compounds of Tl, Pb or Bi, HSE06 without spin–orbit coupling missed the measured gap by 0.5 eV on average, and was usually too wide.", "The remaining notes are on the crystal's structure and ground state.", "The gap in r²SCAN is typically 20 to 30% too narrow, by our tests.", "With spin–orbit coupling a gap in r²SCAN is usually too narrow, so it needn't be nearer the real one than the gap without."], "caution": "Some of these results are doubtful; see the notes after them.", "structure": {"cell": {"a": 6.397, "c": 7.539}, "sites": [["Cs", "2d", "1/3", "2/3", 0.1572], ["Tl", "1a", 0, 0, 0], ["Tl", "1b", 0, 0, 0.5], ["Se", "2d", "1/3", "2/3", 0.6685], ["O", "6i", 0.1941, 0.8059, 0.764]], "relaxed_in": "r²SCAN", "starting_structure": "a guess, made by putting other elements into another crystal's structure, and relaxing or resizing it with learned potentials"}, "values": {"refractive_index_at_long_wavelengths": 1.91, "electronic_permittivity": 3.66, "refractive_index_at_589_nm": 1.97, "refractive_index_at_589_nm_by_polarisation": {"across c": 2.0, "along c": 1.91}, "birefringence_at_long_wavelengths": 0.083, "birefringence_at_589_nm": 0.091, "abbe_number": 21, "onset_of_direct_absorption_at_1_per_μm_eV": 3.95, "onset_above_band_gap_eV": 0.11, "onset_of_direct_absorption_at_10_per_μm_eV": 4.24, "direct_absorption_at_589_nm_per_μm": 0, "efficiency_of_an_ideal_solar_cell_0.5_μm_thick_by_direct_absorption_percent": 0.1}, "ground_state": {"method": "r²SCAN", "program": "dft", "energy_above_hull_meV_per_atom": 6, "magnetic_order": "none"}, "notes_on_the_results": {"notes": ["Every transition is moved up by 0.64 eV, which makes the least direct gap 3.87 eV, as in HSE06. The band gap in HSE06 is 3.84 eV, and without phonons nothing is absorbed between the two.", "The transition across r²SCAN's least direct gap, at Γ, is allowed: its Kane energy 2|p|²/m is 1.11 eV, as a mean over polarisations (0.00 across c and 3.3 along c).", "Some polarisation reaches 1 per μm at 3.88 eV, and at 4.06 eV all of them do, a spread of 0.18 eV. By axis, it is first reached at 4.06 eV across c and 3.88 eV along c.", "Up to 11 eV, the mean ε₂, smoothed by 0.1 eV, has peaks of 4.0 at 6.2 eV, 3.2 at 7.7 eV, 3.3 at 8.6 eV and 3.2 at 9.6 eV.", "Spin–orbit coupling, which is left out, narrows the least direct gap by 0.25 eV, and may move the onsets by as much."]}, "run_times": {"this_property": ["HSE06 single point with band energies (12 atoms, 18 k-points, bands at 3 k-points): 18 s on 16 vCPUs (Intel Xeon).", "r²SCAN single point with independent-particle optics (12 atoms, 100 k-points, 107 bands, k·p interpolation between the k-points): 26 s on 4 vCPUs (AMD EPYC).", "r²SCAN single point with independent-particle optics (12 atoms, 100 k-points, 1 k-point for the optics, 24 empty bands): 10 s on 4 vCPUs (AMD EPYC).", "Together these used 7.2 vCPU-minutes."]}}